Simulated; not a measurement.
{"formula": "Zr5Pb3S", "space_group": "P6_3/mcm", "property": "dilute substitutional solute", "of": {"solute": "Ca"}, "method": {"name": "r²SCAN supercell, relaxed in a fixed cell and corrected for its strain", "program": "dft", "known_error": "In pure non-magnetic metals, plain r²SCAN missed 22 measured heats of solution by 0.13 eV on average and up to 0.5, 32 changes of volume by 0.6 Å³ and up to 3.8, with transition metals' the worst, and 18 bindings with a vacancy by 0.07 eV and up to 0.2, and all three heats at saturation were 0.3 to 0.7 eV too high; no compound was checked."}, "notes": ["One atom of Ca took the place of one of Zr or Pb or S in a supercell of 54 atoms that repeats every 10.6 Å, and the atoms were relaxed in the fixed cell. Each of four unlike sites was calculated.", "An element's sites are numbered in the order in which the structure lists them.", "The values leave out spin–orbit coupling."], "caution": "Some of these results are doubtful; see the notes after them.", "structure": {"cell": {"a": 8.649, "c": 6.06}, "sites": [["Zr", "4d", "1/3", "2/3", 0], ["Zr", "6g", 0.2492, 0, 0.25], ["Pb", "6g", 0.6011, 0, 0.25], ["S", "2b", 0, 0, 0]], "relaxed_in": "r²SCAN", "starting_structure": "a calculated one from the Open Quantum Materials Database"}, "values": {"replaces": "Zr", "site": ["Zr", "6g", 0.2492, 0, 0.25], "heat_of_solution_from_its_element_eV": -1.07, "chemical_potential_of_the_replaced_atom_for_that_heat_from_its_element_eV": -0.8, "heat_of_solution_at_saturation_eV": 0.41, "change_of_volume_Å3_per_solute_atom": 7.9}, "ground_state": {"method": "r²SCAN", "program": "dft", "energy_above_hull_meV_per_atom": 0, "magnetic_order": "none"}, "notes_on_the_results": {"notes": ["Its heat of solution on Zr2 is −1.07 eV, counted from fcc Ca (space group Fm-3m), so dissolving it gives off heat. That is for the growth of the host that favours the solute most, with a chemical potential, counted from the element at 0 K, of −0.80 eV for Zr, in equilibrium with elemental Pb and solid ZrS (structure by analogy). The heat would be −0.09 eV on Zr1, 1.92 eV on Pb and 2.30 eV on S, in the growth that favours each. So those differences needn't be site preferences. The Ca prefers the site of Zr2 to that of Pb by 4.03 eV where the host is grown poorest in Zr, the site of Zr2 to that of Pb by 2.18 eV where it is poorest in Pb, and the site of Zr2 to that of Pb by 2.23 eV where it is poorest in S. At saturation the heat on Zr2 is 0.41 eV, with chemical potentials, counted from the elements at 0 K, of −1.01 eV for Ca and −0.34 eV for Zr, in equilibrium with solid Zr₂₀Pb₁₃ (structure by analogy), solid Zr₅Pb₄ (structure by analogy) and solid CaS from the Materials Project. That heat depends on how stable solid Zr₂₀Pb₁₃ and solid Zr₅Pb₄ really are, for which only a predicted structure was used. The higher the heat at saturation, the less dissolves.", "With the Ca on Zr2, relaxing moves the nearest atoms: 2 S by 0.10 Å outwards; 3 Pb by 0.02 Å outwards. The Ca stays on the site, and as nearest neighbours has 2 S at 2.73 Å and 3 Pb at 3.03 to 3.08 Å. By the cell's stress and the host's bulk modulus, each atom of Ca would swell the crystal by 7.9 Å³, or 36% of a mean atom's volume. For the fixed cell's strain, 0.01 eV has been taken off its energy there. This state has no moments, and no run started with one on the solute.", "On Zr1 the Ca would change the volume by +8.1 Å³, and has 6 Pb at 3.06 Å and 2 Zr at 3.11 Å. On Pb it would change the volume by +7.8 Å³, and has 9 Zr at 3.07 to 3.37 Å and 2 Pb at 3.37 Å. On S it would change the volume by +14.2 Å³, ends 0.60 Å off the site, and has 6 Zr at 2.79 to 3.15 Å, 2 S at 2.88 Å and 2 Pb at 3.21 to 3.24 Å.", "No site between the atoms was calculated. Each cell was relaxed again after the Ca had been pushed 0.3 Å off its place, so that no symmetry could hold it. That lowered the cell's energy by 0.16 eV for the lone Ca on S, and the results above are for that form. A lower form may still have been missed. Zero-point motion and the entropy of vibrations are left out."]}, "run_times": {"this_property": ["Choice of a supercell: 2 s on 16 vCPUs (Intel Xeon).", "r²SCAN single point, 13 runs: from 14 s (18 atoms, 384 k-points) to 3.9 min (54 atoms, 128 k-points) on 16 vCPUs, summing to 20 min.", "r²SCAN relaxation in a fixed cell, 14 runs (54 atoms, 3×3×3 k-mesh): from 12 s (4 steps) to 3.0 min (5 steps) on 16 vCPUs, summing to 19 min.", "Together these used 11 vCPU-hours.", "Its runs, timed or not, include those on the perfect crystal, but not any shared ones behind its elements' energies and its competing phases."]}}